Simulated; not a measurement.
{"formula": "VSb", "space_group": "Pmma", "property": "relaxed structure and formation energy", "method": {"name": "r²SCAN+rVV10", "program": "dft", "known_error": "On layered crystals in our tests, it missed measured formation enthalpies by 0.08 eV per atom and volumes by 1.9% on average. Its competing phases and elements may have used any of our builds. Put on one zero, their energies agreed within 0.13 meV per atom in nine of ten, but about one magnetic run in fifty ended in another state."}, "notes": ["A learned potential took the relaxation's first steps, and DFT finished it. No distortion of lower symmetry was looked for, except any that an order of spins or orbitals brings, so the crystal may be unstable against one.", "The values with spin–orbit coupling rest on a further run, with no atom moved and the spins started along c. All the others leave it out.", "The hull is built from a list of measured and predicted phases of these elements, in the same method. Most of those were relaxed by a learned potential and then loosely by DFT, which in a few left the potential's cell as it was.", "In our tests the cohesive energies of 22 transition metals missed by 0.4 eV per atom on average, and a compound carries its elements' errors in proportion.", "The states at the Fermi level are averaged over about 0.1 eV.", "A label such as V1 counts that element's sites, in the structure's order.", "The formation energy is relative to bcc V and rhombohedral Sb."], "caution": "Some of these results are doubtful; see the notes after them.", "structure": {"cell": {"a": 5.198, "b": 4.278, "c": 7.237}, "sites": [["V", "2a", 0, 0, 0], ["V", "2f", 0.25, 0.5, 0.1311], ["Sb", "2e", 0.25, 0, 0.3588], ["Sb", "2f", 0.25, 0.5, 0.7687]], "relaxed_in": "r²SCAN+rVV10", "before_relaxation": {"source": "a calculated one from the Open Quantum Materials Database", "space_group": "Pmma", "cell": {"a": 5.179, "b": 4.266, "c": 7.325}, "sites": [["V", "2a", 0, 0, 0], ["V", "2f", 0.25, 0.5, 0.1182], ["Sb", "2e", 0.25, 0, 0.3518], ["Sb", "2f", 0.25, 0.5, 0.7588]]}}, "values": {"formation_energy_eV_per_atom": -0.083, "energy_above_hull_meV_per_atom": 192, "cohesive_energy_eV_per_atom": 3.95, "band_gap_eV": 0.0, "states_at_fermi_level_per_eV_per_atom": 0.65, "unenhanced_sommerfeld_coefficient_mJ_per_K2_per_mol_of_atoms": 1.52, "density_g_per_cm3": 7.13, "volume_Å3_per_atom": 20.12, "magnetic_order": "ferrimagnetic", "kind_of_order_is_decided_in_this_method": false, "net_moment_μB_per_formula_unit": 0.1, "formation_energy_with_spin_orbit_eV_per_atom": -0.083, "band_gap_with_spin_orbit_eV": 0.0, "states_at_fermi_level_with_spin_orbit_per_eV_per_atom": 0.62, "dimensions_of_bonding": 2, "is_polar": false, "nearest_neighbours_Å": {"V–V": 2.6, "V–Sb": 2.62}, "neighbours": {"V1": "6 V (2 at 2.60 and 4 at 2.68 Å) and 6 Sb (2 at 2.90 and 4 at 3.01 Å)", "V2": "5 Sb (1 at 2.62 and 4 at 2.70 Å) and 6 V (4 at 2.68 and 2 at 3.22 Å)", "Sb1": "4 V (2 at 2.70 and 2 at 2.90 Å)", "Sb2": "7 V (1 at 2.62, 2 at 2.70 and 4 at 3.01 Å)"}, "shortest_distances_of_other_pairs_Å": {"Sb–Sb": 3.31}, "lowest_mixture_of_other_formulas": [{"formula": "V3Sb4", "space_group": "C2/m", "share_of_atoms": 0.778, "formation_energy_eV_per_atom": -0.257, "structure_is_from": "Alexandria"}, {"formula": "V3Sb", "space_group": "Pm-3n", "share_of_atoms": 0.222, "formation_energy_eV_per_atom": -0.3, "structure_is_from": "the Materials Project"}], "energy_above_that_mixture_meV_per_atom": 183}, "notes_on_the_results": {"notes": ["Another order lies about as low in the rougher runs, and the net moment is small, so the kind of order isn't decided.", "The strongest bonds, judged by their lengths, form layers, and the shortest contact between those is Sb–Sb at 3.31 Å.", "The crystal lies 192 meV per atom above another structure of this formula, one from the Materials Project in space group Cmcm. That structure has a formation energy of −0.276 eV per atom and 20.8 Å³ per atom, and is listed with 4 atoms in its primitive cell. On its own mesh of k-points, that structure's gap is zero in r²SCAN+rVV10 (a full calculation may find another magnetic order, and a gap that differs by about 1 eV).", "DFT often gives a metal weak moments that the real one lacks, so this one's may not be real."]}, "run_times": {"relaxation_and_ground_state": ["The learned potential PET-OMat, first guess at the structure, which DFT may not use (8 atoms): 8 s on 4 vCPUs (Intel Xeon).", "r²SCAN+rVV10 single point, 3 runs (8 atoms, spin-polarised): from 75 s (72 k-points) to 1.8 min (192 k-points, light settings) on 4 vCPUs (Intel Xeon), summing to 4.7 min.", "r²SCAN+rVV10 relaxation, 9 runs: from 18 s (8 atoms, 560 k-points, 5 steps) to 68 s (16 atoms, 120 k-points, spin-polarised, 7 steps) on 16 vCPUs (Intel Xeon), summing to 5.6 min.", "r²SCAN+rVV10 single point, 6 runs (8 atoms, light settings): from 10 s (192 k-points) to 36 s (192 k-points, spin-polarised) on 4 vCPUs (Intel Xeon), summing to 99 s.", "r²SCAN+rVV10 single point, 15 runs (spin-polarised, light settings): from 11 s (16 atoms, 96 k-points) to 60 s (16 atoms, 128 k-points) on 16 vCPUs, summing to 5.8 min.", "r²SCAN+rVV10 single point with band energies (8 atoms, 576 k-points, bands at 254 k-points, spin-polarised): 37 s on 16 vCPUs (Intel Xeon).", "r²SCAN+rVV10 single point with density of states (8 atoms, 120 k-points, 960-point k-mesh for the density of states, spin-polarised): 35 s on 16 vCPUs (Intel Xeon).", "r²SCAN+rVV10+SOC single point with density of states (8 atoms, 120 k-points, 960-point k-mesh for the density of states): 45 s on 16 vCPUs (Intel Xeon).", "Together these used 4.0 vCPU-hours."]}}